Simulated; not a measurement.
{"formula": "Na2TlSb", "space_group": "Fm-3m", "property": "refractive index and optical absorption", "method": {"name": "r²SCAN with spin–orbit coupling, by independent particles, with the shift that would give HSE06's gap without the coupling, and without excitons, local fields or phonons", "program": "dft", "known_error": "In our tests it missed 15 measured gaps of compounds of Tl, Pb or Bi by 0.4 eV on average, mostly too low, and eight refractive indices were 4% too high."}, "notes": ["Each transition is smeared by 0.1 eV, which limits how well an onset is placed.", "The remaining notes are on the crystal's structure and ground state.", "The ground state's two gaps alone don't show whether spin–orbit coupling has inverted the bands.", "Without spin–orbit coupling, a narrow gap in r²SCAN+rVV10 of a compound of Sb, Te, Hg or Tl can be too wide as well as too narrow.", "With spin–orbit coupling a gap in r²SCAN+rVV10 is usually too narrow, unless the bands are inverted, so it needn't be nearer the real one than the gap without."], "caution": "Some of these results are doubtful; see the notes after them.", "values": {"refractive_index_at_long_wavelengths": 6.08, "electronic_permittivity": 36.9, "refractive_index_at_589_nm": 2.32, "abbe_number": null, "onset_of_direct_absorption_at_1_per_μm_eV": 0.43, "onset_above_band_gap_eV": 0.1, "onset_of_direct_absorption_at_10_per_μm_eV": 0.77, "direct_absorption_at_589_nm_per_μm": 95, "efficiency_of_an_ideal_solar_cell_0.5_μm_thick_by_direct_absorption_percent": 5.9}, "structure": {"cell": {"a": 7.487}, "sites": [["Na", "8c", 0.25, 0.25, 0.25], ["Tl", "4a", 0, 0, 0], ["Sb", "4b", 0.5, 0.5, 0.5]], "relaxed_in": "r²SCAN+rVV10", "starting_structure": "a calculated one from the Materials Project"}, "ground_state": {"method": "r²SCAN+rVV10", "program": "dft", "energy_above_hull_meV_per_atom": 10, "magnetic_order": "none"}, "notes_on_the_results": {"notes": ["Every transition is moved up by 0.03 eV, which without the coupling would make the least direct gap 0.82 eV, as in HSE06. The coupling narrows r²SCAN's least direct gap by 0.47 eV, to 0.32 eV, which the shift makes 0.35 eV. It narrows r²SCAN's band gap by 0.47 eV, and the same change turns the 0.79 eV in HSE06 into 0.32 eV.", "Up to 7 eV, the mean ε₂, smoothed by 0.1 eV, has peaks of 68 at 1.4 eV and 7.6 at 5.3 eV.", "Light of 589 nm lies above the direct gap, so the index there is the real part of a complex one, which we haven't tested and which can change fast with the wavelength. The index doesn't rise from 656 nm to 486, where it is 2.59 and 1.31, so it has no Abbe number.", "Sunlight (AM1.5G) offers 68.6 mA/cm² above the band gap of 0.32 eV, of which a film 500 nm thick on a mirror, with no reflection at its front, absorbs 66.9. With only the radiative loss of a perfect absorber with that gap, a film's efficiency would be 5.9%.", "Without the coupling, by the same functional and shift, absorption would reach 1 per μm at 0.98 eV, which is 0.19 eV above its band gap of 0.79 eV; at 589 nm the absorption would be 119 per μm and the index 2.18; a film's efficiency would be 23.1%.", "The remaining notes are on the crystal's structure and ground state.", "The crystal lies 10 meV per atom above another structure of this formula, one from OQMD in space group Pmmn."]}, "run_times": {"this_property": ["r²SCAN single point, 2 runs (4 atoms): 5 s (5×5×5 k-mesh) and 7 s (7×7×7 k-mesh) on 4 vCPUs (Intel Xeon).", "r²SCAN single point with band energies, 3 runs (4 atoms, 6×6×6 k-mesh): from 3 s (bands at 22 k-points) to 5 s (bands at 25 k-points) on 4 vCPUs (Intel Xeon), summing to 12 s.", "HSE06 single point with band energies (4 atoms, 5×5×5 k-mesh, bands at 4 k-points): 20 s on 16 vCPUs (AMD EPYC).", "r²SCAN+SOC single point with band energies (4 atoms, 5×5×5 k-mesh, with a search for the band edges over many further k-points): 6 s on 16 vCPUs (AMD EPYC).", "r²SCAN+SOC ground state and band symmetries (4 atoms, 6×6×6 k-mesh): 7 s on 16 vCPUs (AMD EPYC).", "r²SCAN+SOC single point with independent-particle optics (4 atoms, 7×7×7 k-mesh, 35×35×35 k-mesh for the optics, 86 bands): 92 s on 16 vCPUs (AMD EPYC).", "r²SCAN single point with independent-particle optics (4 atoms, 7×7×7 k-mesh, 35×35×35 k-mesh for the optics, 43 bands): 22 s on 16 vCPUs (AMD EPYC).", "r²SCAN single point with independent-particle optics (4 atoms, 7×7×7 k-mesh, 43 bands, k·p interpolation between the k-points): 14 s on 4 vCPUs (AMD EPYC).", "Together these used 42 vCPU-minutes."]}}